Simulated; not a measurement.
{"formula": "TlMoCl5", "space_group": "P-1", "property": "refractive index and optical absorption", "method": {"name": "r²SCAN+U+rVV10 by independent particles, moved to HSE06's gap, without excitons, local fields, phonons or spin–orbit coupling", "program": "dft", "known_error": "We have no test on magnets, and in our tests on 54 other crystals with direct gaps over 1.2 eV, it missed the refractive index measured below the gap by 3% on average."}, "notes": ["In a magnet one shift for all transitions is crude, and those within an ion's own shell, which colour many such crystals, are missing. With Tl, spin–orbit coupling could lower the edge by anything from almost nothing to about 1.2 eV, and no value from this spectrum is corrected for that. If p, d or f levels of Tl form a band edge, spin–orbit coupling mixes them, which can brighten a weak or forbidden transition, though not one that parity forbids, and can shrink the spread between polarisations.", "Spin–orbit coupling, which is left out, may change the gap and this spectrum.", "The onsets share the error of HSE06's gap. In our one test on a magnet of a 4d or 5d metal HSE06's gap was about 2 eV wider than the measured one, and in 44 magnetic insulators of 3d metals it missed by 0.7 eV on average.", "The remaining notes are on the crystal's structure and ground state.", "r²SCAN+U+rVV10 can choose the wrong magnetic order, or give one to a crystal that really has none.", "With a U, an order of the d orbitals can distort a crystal far more than it really does."], "caution": "Some of these results are doubtful; see the notes after them.", "structure": {"cell": {"a": 6.615, "b": 6.885, "c": 8.845, "alpha": 77.97, "beta": 70.95, "gamma": 73.16}, "sites": [["Tl", "2i", 0.1567, 0.5345, 0.7239], ["Mo", "1a", 0, 0, 0], ["Mo", "1f", 0.5, 0, 0.5], ["Cl", "2i", 0.1296, 0.0402, 0.6996], ["Cl", "2i", 0.2466, 0.1749, 0.0196], ["Cl", "2i", 0.2548, 0.6831, 0.0228], ["Cl", "2i", 0.3455, 0.3089, 0.3587], ["Cl", "2i", 0.3815, 0.8075, 0.3689]], "relaxed_in": "r²SCAN+U+rVV10 (U = 2.7 eV on Mo)", "starting_structure": "a calculated one from the Alexandria database"}, "values": {"refractive_index_at_long_wavelengths": 2.21, "electronic_permittivity": 4.89, "refractive_index_at_589_nm": 2.33, "refractive_index_at_589_nm_by_polarisation": {"nearly perpendicular to the ab plane": 2.1, "at 7° from a": 2.4, "nearly perpendicular to the ac plane": 2.46}, "birefringence_at_long_wavelengths": 0.207, "birefringence_at_589_nm": 0.353, "abbe_number": null, "onset_of_direct_absorption_at_1_per_μm_eV": 1.65, "onset_above_band_gap_eV": 0.5, "onset_of_direct_absorption_at_10_per_μm_eV": 2.44, "direct_absorption_at_589_nm_per_μm": 2.5, "efficiency_of_an_ideal_solar_cell_0.5_μm_thick_by_direct_absorption_percent": 18.4}, "ground_state": {"method": "r²SCAN+U+rVV10", "program": "dft", "energy_above_hull_meV_per_atom": 62, "magnetic_order": "ferromagnetic", "kind_of_order_is_decided_in_this_method": false}, "notes_on_the_results": {"notes": ["Every transition is moved up by 0.45 eV, which makes the least direct gap 1.52 eV, as in HSE06. The band gap in HSE06 is 1.15 eV, and without phonons nothing is absorbed between the two.", "The transition across r²SCAN+U+rVV10's least direct gap, at Γ, is forbidden or nearly so: its Kane energy 2|p|²/m is under 0.01 eV. The first transition at that point whose mean Kane energy is 1 eV or more lies 2.31 eV higher.", "Some polarisation reaches 1 per μm at 1.63 eV, and at 1.74 eV all of them do, a spread of 0.11 eV. The first polarisation lies at 30° from c and the last at 32° from a, 80° apart.", "Up to 9 eV, the mean ε₂, smoothed by 0.1 eV, has peaks of 1.0 at 1.9 eV, 2.6 at 2.6 eV and 6.8 at 7.2 eV.", "Light of 589 nm lies above the direct gap, so the index there is the real part of a complex one, which we haven't tested and which can change fast with the wavelength. The mean index rises by 0.0359 from 656 to 486 nm, for an Abbe number of 37.1, which doesn't count, since the crystal absorbs at or near those wavelengths.", "Sunlight (AM1.5G) offers 42.5 mA/cm² above the band gap of 1.15 eV, of which a film 500 nm thick on a mirror, with no reflection at its front, absorbs 23.8 by direct transitions. With only the radiative loss of a perfect absorber with that gap, a film's efficiency would be 18.4%. With so indirect a gap a real film also absorbs with a phonon's help, as silicon does, and could be far more efficient.", "The remaining notes are on the crystal's structure and ground state.", "The crystal's relaxation began in space group C2/c with 14 atoms in the primitive cell, and didn't keep that symmetry.", "The magnetic order is undecided, since the lowest states are too close to rank with confidence.", "The gap depends on the order: in r²SCAN+U+rVV10 and on the same k-points, another state, with opposed spins and no net moment, has a gap that is 0.39 eV wider.", "The gap in r²SCAN+U+rVV10 may be too narrow, but a U on Mo or W can also open a gap in a crystal that is really a metal."]}, "run_times": {"this_property": ["HSE06 single point with band energies, 2 runs (14 atoms, 18 k-points, bands at 8 k-points, spin-polarised): 66 to 76 s each on 16 vCPUs (Intel Xeon).", "PBEsol+U single point, 2 runs (14 atoms, 12 k-points, spin-polarised): 10 to 21 s each on 4 vCPUs (Intel Xeon).", "PBEsol+U search for the lowest filling of the orbitals (14 atoms, 12 k-points, spin-polarised, light settings): 2.2 min on 4 vCPUs (Intel Xeon).", "r²SCAN+U+rVV10 single point with independent-particle optics (14 atoms, 120 k-points, 140 bands, k·p interpolation between the k-points, spin-polarised): 1.9 min on 16 vCPUs (Intel Xeon).", "r²SCAN+U+rVV10 single point with independent-particle optics (14 atoms, 120 k-points, 1 k-point for the optics, 32 empty bands, spin-polarised): 64 s on 16 vCPUs (Intel Xeon).", "Together these used 96 vCPU-minutes."]}}